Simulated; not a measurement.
{"formula": "SiB6", "space_group": "Pm-3m", "property": "the elastic constants, and the bulk, shear and Young's moduli, in a hybrid", "method": {"name": "small strains in a hybrid, starting from the crystal as relaxed in HSEsol", "program": "dft", "run_in": "HSEsol", "as_run": ["The DFT code strained the relaxed crystal in HSEsol. Its stresses aren't corrected for its coarse k-mesh, since r²SCAN's gap is so narrow that a strain may close it."], "by_quantity": ["elastic constant C₁₁, elastic constant C₁₂, elastic constant C₁₃, elastic constant C₃₃, elastic constant C₄₄, elastic constant C₆₆: HSEsol; from a calculation that gave no moduli"], "in_general": "The crystal is strained slightly along each independent direction, in the hybrid that relaxed it and its own magnetic order. Each cell's atoms are relaxed on a coarse k-mesh, and r²SCAN's change of stress on a fine one corrects for that, except in a magnetic or correlated insulator, or where a strain nearly closes r²SCAN's gap. The moduli are Hill's means at 0 K. The DFT code relaxes the crystal and each strained cell's atoms, and gives the stresses. Our own scripts combine them and fit the constants."}, "caution": "Some of these results are doubtful; see the notes after them.", "values": {"bulk_modulus_in_GPa": null, "shear_modulus_in_GPa": null, "Young's_modulus_in_GPa": null}, "structure": {"cell": {"a": 4.101}, "sites": [["Si", "1a", 0, 0, 0], ["B", "6f", 0.2006, 0.5, 0.5]], "relaxed_in": "HSEsol", "starting_structure": "a calculated one from the Materials Project"}, "notes_on_the_results": {"notes": ["The DFT code strained the relaxed crystal in HSEsol. Its stresses aren't corrected for its coarse k-mesh, since r²SCAN's gap is so narrow that a strain may close it.", "Elastic constants in GPa (atoms relaxed under strains of about 1%): C₁₁ = 444, C₁₂ = 21.9, C₄₄ = −12.3.", "The crystal is mechanically unstable, and has no moduli: the strain ε₆ lowers its energy."], "on_the_method": {"caveats": ["The crystal is mechanically unstable, and has no moduli: the strain ε₆ lowers its energy.", "This cubic structure comes from an early report, and calculations find it mechanically unstable. Real SiB₆ is a far larger, disordered orthorhombic crystal."]}}, "run_times": {"this_calculation": ["HSEsol relaxation in a fixed cell for the elastic constants, 3 runs (7 atoms, 108 k-points): from 12 s (1 step) to 27 s (6 steps) on 16 vCPUs, summing to 66 s."]}}